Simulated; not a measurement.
{"formula": "Ti6Pd5Pt", "space_group": "Immm", "property": "plasma frequency and Fermi velocity", "method": {"name": "r²SCAN", "program": "The DFT code and BoltzTraP2 26.3.1", "known_error": "In our tests on 28 metals, its plasma frequencies missed the measured ones by 13% in the median and were mostly too high, most of all in the magnets Fe and FeSn, at 1.7 and 2.6 times the measured."}, "notes": ["BoltzTraP2 interpolated the bands from 12705 irreducible k-points. The sums over the Fermi surface are at 300 K, without spin–orbit coupling. The plasma frequency is Drude's, unscreened. All electrons are taken to have one mean free path λ, which isn't calculated. Correlations that make electrons heavier are left out.", "These are the figures of the magnetic order that is given, and can change much with that order.", "The remaining notes are on the crystal's structure and ground state.", "r²SCAN can give a metal moments that are too large, or that the real one lacks, and can choose the wrong order."], "structure": {"cell": {"a": 4.007, "b": 7.686, "c": 12.022}, "sites": [["Ti", "4g", 0, 0.2528, 0], ["Ti", "8l", 0, 0.2489, 0.3339], ["Pd", "2b", 0, 0.5, 0.5], ["Pd", "4i", 0, 0, 0.1659], ["Pd", "4j", 0.5, 0, 0.3318], ["Pt", "2c", 0.5, 0.5, 0]], "relaxed_in": "r²SCAN", "starting_structure": "a calculated one from the Alexandria database"}, "values": {"plasma_frequency_eV": 4.61, "rms_fermi_velocity_1e5_m_per_s": 3.98, "resistivity_times_mean_free_path_1e-16_ohm_m2": 9.81, "lowest_plasma_frequency_eV": 4.2, "highest_plasma_frequency_eV": 5.19, "resistivity_times_mean_free_path_along_best_axis_1e-16_ohm_m2": 7.92, "resistivity_times_mean_free_path_along_worst_axis_1e-16_ohm_m2": 11.7}, "ground_state": {"method": "r²SCAN", "program": "dft", "energy_above_hull_meV_per_atom": 26, "magnetic_order": "antiferromagnetic"}, "notes_on_the_results": {"notes": ["The plasma frequency is 5.19 eV along b, 4.36 along a and 4.20 along c, with a root mean square of 4.61. On their own k-mesh, these sums have 0.79 states per eV and atom at the Fermi level.", "The resistivity times λ is 7.92 × 10⁻¹⁶ Ω m² along b, 10.6 along a and 11.7 along c, with a harmonic mean of 9.81."]}, "run_times": {"this_property": ["r²SCAN single point with band energies, 97 runs (24 atoms, 288 k-points, spin-polarised): from 79 s (bands at 48 k-points) to 3.6 min (bands at 244 k-points) on 16 vCPUs (AMD EPYC), summing to 4.2 h.", "BoltzTraP2, band interpolation and Boltzmann transport, 5 runs (24 atoms): from 5 s (34 bands, 48 irreducible k-points) to 28 s (36 bands, 1,728 irreducible k-points) on 4 vCPUs (AMD EPYC), summing to 56 s.", "BoltzTraP2, band interpolation and Boltzmann transport, 2 runs (24 atoms, 36 bands): 89 s (4,600 irreducible k-points) and 12 min (12,705 irreducible k-points) on 32 vCPUs (Intel Xeon).", "Together these used 75 vCPU-hours."]}}